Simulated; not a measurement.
{"formula": "Pb2SnF8", "space_group": "C2/m", "property": "band gap", "method": {"name": "HSE06, without phonons or spin–orbit coupling, but for the values that name the coupling", "program": "dft", "known_error": "In our tests on ten halides of Tl or Pb, HSE06 without spin–orbit coupling missed the measured gap by 0.3 eV on average, either way."}, "notes": ["HSE06's band edges were sought on its k-mesh, at points where the ground state's bands lie at or near their edges, and where its own levels pointed to a narrower gap. So a place that symmetry doesn't fix is usually taken from those bands, and is only rough.", "The change that spin–orbit coupling makes to the gap is from HSE06 made self-consistent with it.", "In our tests on five halides of Tl or Pb, HSE06's gap with the coupling was 0.4 to 1.0 eV narrower than the measured one.", "Coordinates of k are in the reciprocal axes of the conventional cell."], "structure": {"cell": {"a": 10.485, "b": 7.709, "c": 4.792, "beta": 108.77}, "sites": [["Pb", "4i", 0.3437, 0, 0.6556], ["Sn", "2a", 0, 0, 0], ["F", "4i", 0.1199, 0, 0.7632], ["F", "4i", 0.4184, 0, 0.1841], ["F", "8j", 0.1187, 0.1814, 0.2495]], "relaxed_in": "r²SCAN", "starting_structure": "a calculated one from the Alexandria database"}, "values": {"band_gap_eV": 5.44, "gap_type": "indirect", "valence_top_at": "zone-boundary point k = (0.5, 0.5, −0.5)", "conduction_bottom_at": "near k = (0, 0.58, 0)", "least_direct_gap_eV": 5.69, "least_direct_gap_at": "near k = (0.02, 0.54, 0)", "band_gap_with_spin_orbit_eV": 5.28, "least_direct_gap_with_spin_orbit_eV": 5.53}, "ground_state": {"method": "r²SCAN", "program": "dft", "energy_above_hull_meV_per_atom": 0, "band_gap_eV": 4.59, "band_gap_with_spin_orbit_eV": 4.43, "magnetic_order": "none"}, "run_times": {"this_property": ["HSE06 single point with band energies, 2 runs (11 atoms): 13 s (30 k-points, bands at 3 k-points) and 14 s (36 k-points, bands at 8 k-points) on 16 vCPUs (Intel Xeon).", "HSE06+SOC single point with band energies (11 atoms, 30 k-points, bands at 3 k-points): 1.7 min on 16 vCPUs (Intel Xeon).", "Together these used 34 vCPU-minutes."]}}